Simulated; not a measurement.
{"formula": "CaMg2N2", "space_group": "P-3m1", "property": "point defect", "of": {"defect": "Al on Mg's site"}, "method": {"name": "r²SCAN supercell at one k-point, searched from several starting structures in PBEsol, corrected for its size, and set against HSE06's band edges", "program": "VASP 6.6.1, with our DFT code for the band edges and the permittivity, and pydefect 0.10.1 for the correction"}, "notes": ["Charges from +1 to −1 were calculated, in a supercell of 90 atoms whose images lie 10.6 Å apart. There, at one mean-value k-point, away from Γ, VASP relaxed eleven defect structures with PBEsol, and then, with r²SCAN, the best at each charge that the defect held. A relaxation stops, often at its first step in the second functional, once it is predicted to gain under 4 meV more in the first or 8 meV in the second, and that gain is counted. One that runs out of steps may have up to 50 meV left. The size correction (after Kumagai and Oba) uses a static permittivity of 13 to 21 by axis.", "Aligned by the mean electrostatic potential, HSE06's valence-band top lies 0.53 eV below r²SCAN's, and its conduction-band bottom 0.04 eV below r²SCAN's, whose gap is 2.77 eV with the supercell's settings. Unless it is said below, a deep level stays put while those edges move, so its depth changes by that edge's shift.", "The remaining notes are on the crystal's structure and ground state.", "The gap in r²SCAN is typically 20 to 30% too narrow, by our tests."], "caution": "Some of these results are doubtful; see the notes after them.", "structure": {"cell": {"a": 3.53, "c": 6.056}, "sites": [["Ca", "1a", 0, 0, 0], ["Mg", "2d", "1/3", "2/3", 0.3598], ["N", "2d", "1/3", "2/3", 0.7331]], "relaxed_in": "r²SCAN", "starting_structure": "a calculated one from the Materials Project"}, "values": {"host_band_gap_eV": 3.25, "stable_charges": [1, 0], "transition_levels": [{"charges": "+1/0", "above_valence_band_eV": 3.24, "below_conduction_band_eV": 0.02, "kind": "shallow donor"}], "formation_energy_with_fermi_level_at_valence_band_top_eV": {"+1": -1.75, "0": 1.49}, "formation_energy_with_fermi_level_in_mid_gap_eV": -0.12, "growth_for_these_energies": {"favours_the_defect": "most", "chemical_potentials_from_elements_at_0_K_eV": {"Al": -1.07, "Mg": -0.05}, "in_equilibrium_with": ["solid CaMg₂ from the Materials Project", "solid Ca₃Al₃N₅ from the Materials Project", "solid CaMg₂Al₂N₄ from our own calculations"]}}, "ground_state": {"method": "r²SCAN", "program": "our DFT code", "energy_above_hull_meV_per_atom": 0, "magnetic_order": "none"}, "notes_on_the_results": {"notes": ["The level (+1/0) is shallow: no deeper state of its electron was found by a search that began in PBEsol, and a hydrogen-like model with a calculated band mass of 0.25 free-electron masses binds it by roughly 0.015 eV.", "At a charge of +1, it has 4 N at 1.96 to 2.01 Å, where Mg had 4 N at 2.11 to 2.26 Å.", "With the Fermi level at the valence-band top, the formation energy is 5.77 eV at a charge of −1. By these runs that charge is never stable, and in a larger cell the defect may not keep it.", "N₂ is taken as no richer than at 1000 K and 1 bar, and all else is at 0 K. With the Fermi level less than 1.75 eV above the valence-band top its energy is below zero, so it would form until it had pushed the Fermi level back.", "Only the nearest neighbours are listed, so longer bonds may be left out. HSE06 often makes so wide a gap too narrow, by a few tenths of an eV or, in the widest, by over 2 eV, so levels may lie further from one edge or both than is given, and one just inside the true gap may be missed. The edges' error also passes into the formation energies of charged states, and of those with a shallow or localised carrier."], "on_the_method": {"known_error": "Twenty donors' levels were 0.15 eV from measured ones on average, but the seven deeper than 0.1 eV were 0.4 off and the worst 1.4; formation energies were 0.5 eV off for Schottky and Frenkel pairs, nearly all in halides, and a like calculation of neutral oxygen vacancies was 0.8 eV off."}}, "run_times": {"this_property": ["Our DFT code, r²SCAN single point (5 atoms, 196 k-points): 4 s on 4 vCPUs (AMD EPYC).", "Our DFT code, HSE06 single point with band energies (5 atoms, 196 k-points, bands at 2 k-points): 14 s on 16 vCPUs (AMD EPYC).", "Our DFT code, r²SCAN single point with band energies (5 atoms, 320 k-points, bands at 4 k-points): 5 s on 4 vCPUs (AMD EPYC).", "Our DFT code, r²SCAN DFPT Γ-point phonons, permittivity and Born charges with their ground state (5 atoms, 288 k-points, further k-points of its own for the field's response): 13 s on 16 vCPUs (AMD EPYC).", "pydefect, finite-size charge corrections, 11 runs: 2 to 3 s each on 4 vCPUs (AMD EPYC), summing to 32 s.", "Its runs, timed or not, include those on the perfect crystal, and any on an element, but not those behind its hull of competing phases."]}}